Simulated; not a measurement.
{"property": "formation energy and charge levels of a defect in a 2D semiconductor or insulator", "host": "monolayer MoSSe (Janus 2H)", "formula": "MoSSe", "defect": "Bi on a site of S", "symbol": "Bi_S", "series": ["Atoms on a site of S, in monolayer MoSSe, with what is put in changing", "Monolayers with Bi on the site of an anion, with the host changing"], "method": "Plane-wave PAW DFT in our DFT code, on a free-standing monolayer that repeats only in its plane, with no symmetry and no vibrations. r²SCAN+rVV10 made 61 rough relaxations in a cell of 48 sites at one k-point, from different sites, remade bonds, random moves and net spins, and from the lowest neutral shapes among 120 relaxations in a learned potential. The search had no starts from the learned potential PET-MAD. In 3,051 other cases its starts gave a neutral form over 0.1 eV (4% of a typical gap) below the other first starts' in 1.0%, and such a form of another defect in 2.4%. That test covered only neutral states. r²SCAN+rVV10 relaxed the lowest few at each charge in the main cell of 108 sites at Γ, and HSE06, which has no dispersion here, relaxed the lowest few of those, and each charge's shape at the next. r²SCAN+rVV10 also tried HSE06's lowest. rev-vdW-DF2 relaxed only r²SCAN+rVV10's lowest, or failing that HSE06's. Each of these three functionals has its own lattice, which is held. Forces were brought under 0.025 eV/Å. The charges from −2 to +2 were tried. The screened hybrid is a single point on HSE06's structure. It is r²SCAN with a share of exact exchange that follows the sheet's calculated screening, from 6% at short range to 100% at long range. Spin–orbit coupling is only in the values that name it, which are single points with any moment along the normal. Each listed charge's lowest state in the main cell was tested by our DFT code's search for lower electronic states. A charged cell is corrected to a lone defect by our own form of the dielectric-slab correction (after Komsa and others, Phys. Rev. X 4, 031044), with r²SCAN+rVV10's static polarisabilities and the far atoms' potentials.", "lab_check_and_known_error": "This kind missed its lab check for levels, sites and ionisation energies, and passed it for the type of doping. The levels were measured by tunnelling in Mo and W dichalcogenides on substrates, while these sheets are free, and are themselves uncertain by 0.1 to 0.35 eV. With spin–orbit shifts added, HSE06's one-electron levels missed 21 measured depths by 0.30 eV on average (14% of the gap, against a mark of 10%), mostly by being shallower, and ordered 87% of clearly different pairs rightly. Its charge transition levels missed 12 by 0.29 eV (15%), the screened hybrid's by 0.27 (14%), and both ordered only 55% rightly. HSE06 had the measured type of doping in 24 of 26 cases, and the site, shape or spin in 10 of 14, some of them measured on thicker crystals, and two hosts' ionisation energies missed by 3% on average. Before doubtful measurements were set aside those were 25 of 29, 10 of 15 and, for three hosts, 6%. No formation energy was checked against a measurement. In r²SCAN+rVV10, and mostly in Mo and W dichalcogenides, a cell about twice as large moved formation energies and levels by 0.02 eV on average (under 1% of the mean energy or gap), though a shallow carrier's can move by 0.2. In that functional VASP repeated 49 formation energies to 0.02 eV on average (0.7% of their mean size), and 99 levels to under 0.01 eV (0.3% of the gap). In 59 cases from across this kind, a search with three times the starts found an HSE06 state that was over 0.1 eV lower (4% of a typical gap) at 10 of 195 charges, by up to 0.85 eV, though at none in a Mo or W dichalcogenide.", "definitions": "A defect counts as named while its guests stay near their sites and no other atom leaves its own by most of a bond. Other defects of the same atoms, such as swaps, weren't searched in full. Charge transition levels are thermodynamic, between the lowest shapes and spins found at each charge, and include the weakly screened energy of charging a sheet in vacuum. Of the band gaps, only the screened hybrid's and G₀W₀'s have that energy too, so a level just beyond another method's edge (a negative depth) can be inside a free sheet's gap. The screened hybrid's depths can be a few tenths of an eV too large, as its gap is mostly wider than G₀W₀'s and lacks spin–orbit coupling. A substrate or a dielectric would narrow the gap, and make donors and acceptors shallower. A carrier spreads over the cell if its mean weight on the outer half of the atoms is over 60% of that on all. A charge that is only such a carrier isn't counted, and a method that doesn't hold a charge has no value for its levels. A defect that is positive at mid-gap acts as a donor, and one that is negative as an acceptor, while a neutral one may still be a deep trap. There two charges are given where a level lies within 0.1 eV, and a neutral defect's spread carrier counts as given up. The screening length is 2π times the in-plane polarisability. One-electron levels are Kohn–Sham eigenvalues above that method's valence band, aligned by the far atoms with no charge correction. They're among the ten bands on either side of the last filled one, less those that spread over the cell. Without spin or spin–orbit coupling each holds two electrons. HSE06's solid reservoirs have r²SCAN+rVV10's cells, which are scaled to its own minimum unless they hold layers, chains or molecules. In a limit that is rich in one of the host's elements, the monolayer sets the other's, and no further compound is considered. A method in which the monolayer is unstable against its elements has no such limits. Heights count from the bent sheet, and nearest atoms are in Å from the defect's middle, with z along the normal. Moments are Hirshfeld's. A small v is a vacancy.", "notes": ["Bi_S(+1) ended with other moments in r²SCAN+rVV10 with spin–orbit coupling than it started with.", "In HSE06 the level to the charge +2 lies well inside the valence band, and isn't listed.", "At the charge -2, r²SCAN+rVV10 didn't hold a further electron at the defect."], "host_values": {"vacuum": "Energies count from the mean of the two faces' vacuum levels. In HSE06 that of the S face, at positive z, lies 0.78 eV above the Se face's.", "lattice_constants_Å": {"HSE06": [3.215], "r²SCAN+rVV10": [3.237], "rev-vdW-DF2": [3.236]}, "bonds_in_HSE06_Å": {"Mo–S": [2.4], "Mo–Se": [2.5]}, "band_gap_eV": {"HSE06": 2.1, "screened hybrid": 2.59, "r²SCAN+rVV10": 1.67, "rev-vdW-DF2": 1.61, "r²SCAN+rVV10 with spin–orbit coupling": 1.6, "G₀W₀ from r²SCAN, on HSE06's structure": 2.33}, "valence_band_from_the_vacuum_eV": {"HSE06": -6.07, "screened hybrid": -6.33, "r²SCAN+rVV10": -5.88, "rev-vdW-DF2": -5.86, "r²SCAN+rVV10 with spin–orbit coupling": -5.82}, "static_screening_length_in_r²SCAN+rVV10_Å": 46.3, "formation_energy_eV_per_formula_unit": {"HSE06": -2.58, "r²SCAN+rVV10": -2.38, "rev-vdW-DF2": -2.23}}, "formation_energy_when_neutral_eV": {"from solid Bi (R-3m) and α-S": {"HSE06": 2.5, "r²SCAN+rVV10": 2.53, "rev-vdW-DF2": 2.43}}, "charge_with_the_Fermi_level_at_mid_gap": {"HSE06": "0 or -1", "screened hybrid": "0 or -1", "r²SCAN+rVV10": "0 or -1", "rev-vdW-DF2": "0 or -1"}, "charges_stable_within_the_gap": {"HSE06": [1, 0, -1], "screened hybrid": [1, 0, -1]}, "charge_transition_levels": [{"transition": "(+1/0)", "from_the_vacuum_eV": {"HSE06": -5.92, "screened hybrid": -5.89, "r²SCAN+rVV10": -5.92, "rev-vdW-DF2": -5.93, "r²SCAN+rVV10 with spin–orbit coupling": -5.88}, "above_the_valence_band_eV": {"HSE06": 0.15, "screened hybrid": 0.45, "r²SCAN+rVV10": -0.04, "rev-vdW-DF2": -0.07, "r²SCAN+rVV10 with spin–orbit coupling": -0.07}, "below_the_conduction_band_eV": {"HSE06": 1.95, "screened hybrid": 2.15, "r²SCAN+rVV10": 1.7, "rev-vdW-DF2": 1.68, "r²SCAN+rVV10 with spin–orbit coupling": 1.67}}, {"transition": "(0/-1)", "from_the_vacuum_eV": {"HSE06": -5.05, "screened hybrid": -5.02, "r²SCAN+rVV10": -5.05, "rev-vdW-DF2": -5.07, "r²SCAN+rVV10 with spin–orbit coupling": -4.96}, "above_the_valence_band_eV": {"HSE06": 1.02, "screened hybrid": 1.31, "r²SCAN+rVV10": 0.83, "rev-vdW-DF2": 0.79, "r²SCAN+rVV10 with spin–orbit coupling": 0.86}, "below_the_conduction_band_eV": {"HSE06": 1.08, "screened hybrid": 1.28, "r²SCAN+rVV10": 0.84, "rev-vdW-DF2": 0.82, "r²SCAN+rVV10 with spin–orbit coupling": 0.74}}], "agreement_of_the_methods": "HSE06, r²SCAN+rVV10 and rev-vdW-DF2 agree on the sign of the formation energy from the elements, and span 0.10 eV, or 4% of the largest. HSE06, screened hybrid, r²SCAN+rVV10 and rev-vdW-DF2 agree on its charge at mid-gap, though a level lies close to there. From the vacuum, the 4 functionals' (+1/0) levels span 0.04 eV, or 2% of HSE06's gap. From the vacuum, the 4 functionals' (0/-1) levels span 0.05 eV, or 2% of HSE06's gap.", "states": [{"charge": 1, "method": "HSE06", "net_spin_μB": 2, "structure": "One Bi lies 0.72 Å outwards from a site of S, with 3 Mo at 2.92 Å.", "largest_moments_μB": ["Bi 0.47", "Mo 0.29", "Mo 0.29", "Mo 0.29"], "Bader_charges_e": ["Bi +0.51"], "one_electron_levels_in_the_gap_eV": {"HSE06": ["0.73 (×2): down, empty, 48% on Mo, 23% on Bi, 16% on S, 13% on Se"], "r²SCAN+rVV10 with spin–orbit coupling": ["0.27 (×2): empty"]}, "charge_correction_eV": 0.8, "nearest_atoms": ["Bi 0.00 0.00 2.31", "Mo 0.00 -1.86 0.06", "Mo -1.61 0.93 0.06", "Mo 1.61 0.93 0.06", "Se 0.00 0.00 -1.59", "S -1.60 2.77 1.60", "S 1.61 -2.77 1.60", "S 3.20 -0.01 1.60", "S 1.59 2.77 1.60", "S -3.20 -0.01 1.60", "S -1.61 -2.77 1.60"], "next_states_found": [{"higher_by_eV": {"HSE06": 0.09}, "net_spin_μB": 0, "structure": "One Bi lies 0.71 Å outwards from a site of S, with 3 Mo at 2.89, 2.92 and 2.94 Å. Its moments are opposed (a broken-symmetry state), so this isn't a true gap between multiplets."}]}, {"charge": 0, "method": "HSE06", "net_spin_μB": 1, "structure": "One Bi lies 0.64 Å outwards and 0.05 Å sideways from a site of S, with 3 Mo at 2.84, 2.87 and 2.89 Å.", "largest_moments_μB": ["Mo 0.34", "Mo 0.22", "Bi 0.21"], "Bader_charges_e": ["Bi +0.36"], "one_electron_levels_in_the_gap_eV": {"HSE06": ["0.14 (×2): up, filled, 55% on Mo, 16% on S, 15% on Bi, 14% on Se", "0.24: down, filled, 51% on Mo, 19% on Bi, 17% on S, 14% on Se", "0.93: down, empty, 49% on Mo, 22% on Bi, 16% on S, 13% on Se"], "r²SCAN+rVV10 with spin–orbit coupling": ["0.03: filled", "0.15: filled", "0.24: filled", "0.56: empty"]}, "nearest_atoms": ["Bi 0.00 0.00 2.25", "Mo 1.68 0.86 0.09", "Mo 0.07 -1.91 0.08", "Mo -1.62 0.91 0.11", "Se 0.03 -0.03 -1.53", "S -1.57 -2.79 1.60", "S 1.63 2.72 1.61", "S 1.67 -2.82 1.61", "S -1.60 2.77 1.62", "S 3.28 -0.06 1.61", "S -3.22 -0.03 1.62"]}, {"charge": -1, "method": "HSE06", "net_spin_μB": 0, "structure": "One Bi lies 0.57 Å outwards from a site of S, with 3 Mo at 2.82 Å.", "Bader_charges_e": ["Bi +0.22"], "one_electron_levels_in_the_gap_eV": {"HSE06": ["0.41 (×2): filled, 52% on Mo, 18% on Bi, 16% on S, 14% on Se"], "r²SCAN+rVV10 with spin–orbit coupling": ["0.29 (×2): filled", "0.53 (×2): filled"]}, "charge_correction_eV": 0.71, "nearest_atoms": ["Bi 0.00 0.00 2.20", "Mo 0.00 -1.91 0.12", "Mo -1.65 0.96 0.12", "Mo 1.65 0.95 0.12", "Se 0.00 0.00 -1.47", "S 1.63 -2.81 1.63", "S 1.62 2.82 1.63", "S -3.25 -0.01 1.63", "S -1.62 2.82 1.63", "S 3.25 -0.01 1.63", "S -1.63 -2.81 1.63"]}], "run_times": ["r²SCAN+rVV10 single point in our DFT code (48 atoms): 18 s on 4 vCPUs (AMD EPYC).", "r²SCAN+rVV10 rough relaxations of the search, up to eight in turn, in our DFT code, 15 runs (48 atoms): 37 to 2,219 s each on 4 vCPUs (AMD EPYC 9755).", "relaxations with a learned potential, and not DFT (48 atoms): 6 s on one shared H100.", "r²SCAN+rVV10 single point in our DFT code, 6 runs (108 atoms): 32 to 184 s each on 16 vCPUs (AMD EPYC, AMD EPYC 9755).", "r²SCAN+rVV10 relaxation in our DFT code, 7 runs (108 atoms): 99 to 441 s each on 16 vCPUs (AMD EPYC 9755).", "HSE06 single point in our DFT code (108 atoms): 18 s on one H200.", "HSE06 relaxation in our DFT code, 6 runs (108 atoms): 13 to 25 s each on one H100.", "HSE06 search for a lower electronic state in our DFT code, 4 runs (108 atoms): 33 to 51 s each on one H100.", "r²SCAN+rVV10 search for a lower electronic state in our DFT code, 5 runs (108 atoms): 518 to 1,529 s each on 16 vCPUs (AMD EPYC 9755).", "screened hybrid single point in our DFT code (108 atoms): 24 s on one H200.", "screened hybrid single point with a search for a lower electronic state in our DFT code, 4 runs (108 atoms): 50 to 103 s each on one H100.", "rev-vdW-DF2 single point in our DFT code (108 atoms): 30 s on 16 vCPUs (AMD EPYC).", "rev-vdW-DF2 relaxation with a search for a lower electronic state in our DFT code, 4 runs (108 atoms): 114 to 472 s each on 16 vCPUs (AMD EPYC 9755).", "r²SCAN+rVV10 spin–orbit single point in our DFT code (108 atoms): 14 s on one H200.", "r²SCAN+rVV10 spin–orbit single point with a search for a lower electronic state in our DFT code, 4 runs (108 atoms): 19 to 120 s each on one H100."]}